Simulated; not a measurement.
{"material": "amorphous Er₀.₅Sc₀.₅O₀.₉₁N₀.₃₉ on GaAs", "family": "amorphous insulators on silicon, germanium and other cubic channels", "design": {"channel": "GaAs", "host": "Sc", "guest": "Er", "share": 0.5, "nitrogen": 0.3}, "what": "one cell of amorphous Er₀.₅Sc₀.₅O₀.₉₁N₀.₃₉", "formula": "Er23Sc23N18O42", "method": "Quenched from the melt with the learned potential PET-MAD, which also gave the vibrations, and relaxed with its cell in r²SCAN (our DFT code). The gap with vibrations is from one snapshot, so its difference from the gap at rest is noisy. A gap is at Γ. It passes over one filled level for every 20 anions, and up to as many empty ones that are spread over fewer than ten atoms. The optical permittivity is from r²SCAN in VASP.", "check_against_measurements": {"summary": "This method failed its check, against internal photoemission from one group on 12 channels and photoemission from seven groups on silicon. Between channels, a change in the insulator's conduction edge over the channel's valence edge was 0.68 eV off (root mean square), where 0.5 was allowed and predicting no change gives 0.70. A change of insulator was 0.69 eV off for electrons, against 0.64, and 0.87 for holes, against 0.92. Without silica, both were about twice as far off as predicting no change. Against internal photoemission, the conduction edges of insulators other than silica lay 0.5 eV too low on silicon, on average, and 0.5 eV too high on germanium. Barriers for holes were 0.7 eV too high on average, and Al₂O₃'s and HfO₂'s on silicon 0.9 to 2.3 eV too high. Nine of the alloy channels weren't compared, SiGe among them. The channel's gap, which the barrier for electrons subtracts, is unchecked, as are the density, the permittivity and the bonds.", "properties": {}}, "known_limit": "Where our DFT code holds a lanthanide's 4f shell in the core, it uses pslibrary's PAW files with an added f projector. That projector was set by agreement with VASP, so a repeat in VASP isn't wholly independent.", "caveats": ["The learned potential treated Er as Y. DFT has Er with its 4f shell in the core, so the edges leave out any 4f levels.", "By our own rule, a cell is partly crystallised if its cations' strongest Bragg peak is over half a perfect crystal's. Glassy ones have 0.15 to 0.4 of it, and some lie between.", "The hybrid's gaps of these glasses can miss those of real films by about 2 eV either way. Silica's is 9.9 eV against a measured 8.9 (Afanas'ev and Stesmans, 2000)."], "quench_ps": 13.8, "partly_crystallised": false, "density_g_cm3": 6.303, "optical_permittivity_zz": 4.71, "gap_ev": {"r2scan": 2.779, "hse06": 3.532, "dielectric_dependent_pbe0": 3.977, "dielectric_dependent_pbe0_with_vibrations": 3.821}, "cations": {"Er": {"anions_around": 6.0, "median_bond_angstrom": 2.292}, "Sc": {"anions_around": 5.043, "median_bond_angstrom": 2.107}}, "largest_force_left_ev_angstrom": 0.052, "structure_from_learned_potential": {"lattice_angstrom": [[11.61, 0.0, 0.0], [0.0, 11.61, 0.0], [0.0, 0.0, 11.61]], "sites_fractional": [["O", 0.9913, 0.2063, 0.2389], ["Er", 0.793, 0.9886, 0.1196], ["Sc", 0.2263, 0.7409, 0.2173], ["Sc", 0.2247, 0.6228, 0.7295], ["Er", 0.116, 0.7355, 0.4755], ["Er", 0.3255, 0.5242, 0.9721], ["O", 0.5824, 0.2163, 0.3975], ["O", 0.3436, 0.9147, 0.8723], ["O", 0.8995, 0.004, 0.311], ["N", 0.3429, 0.4066, 0.4155], ["O", 0.0472, 0.6555, 0.657], ["O", 0.6733, 0.0638, 0.9665], ["Sc", 0.8811, 0.3026, 0.1255], ["Sc", 0.3435, 0.3774, 0.238], ["N", 0.67, 0.5918, 0.9531], ["Sc", 0.7368, 0.2163, 0.9219], ["Er", 0.5102, 0.977, 0.9583], ["Sc", 0.1335, 0.2345, 0.1337], ["Er", 0.0825, 0.0401, 0.3535], ["Er", 0.9937, 0.1724, 0.6373], ["O", 0.9102, 0.4432, 0.2412], ["O", 0.0874, 0.4567, 0.4876], ["O", 0.3136, 0.6519, 0.3721], ["N", 0.8497, 0.6466, 0.4529], ["N", 0.0789, 0.6444, 0.2886], ["Er", 0.9998, 0.7986, 0.0545], ["Er", 0.0764, 0.5115, 0.122], ["N", 0.0869, 0.7699, 0.8663], ["O", 0.1067, 0.1849, 0.4804], ["Sc", 0.9712, 0.077, 0.9142], ["N", 0.5551, 0.5252, 0.4076], ["O", 0.0066, 0.8829, 0.502], ["Sc", 0.6617, 0.6477, 0.4629], ["O", 0.2113, 0.6398, 0.0727], ["O", 0.5432, 0.4376, 0.6378], ["Er", 0.2296, 0.3277, 0.5727], ["N", 0.8447, 0.7788, 0.2004], ["Er", 0.1189, 0.3317, 0.8628], ["Sc", 0.1958, 0.5109, 0.3672], ["N", 0.3458, 0.6691, 0.8516], ["O", 0.4009, 0.809, 0.2178], ["Sc", 0.3089, 0.975, 0.1974], ["N", 0.745, 0.3574, 0.0314], ["Sc", 0.7374, 0.2101, 0.6621], ["Er", 0.4296, 0.8006, 0.7357], ["O", 0.6599, 0.0785, 0.5832], ["O", 0.4839, 0.2943, 0.1647], ["O", 0.5476, 0.761, 0.3832], ["N", 0.1639, 0.3873, 0.2445], ["Er", 0.4531, 0.3121, 0.7548], ["Sc", 0.0063, 0.6176, 0.8429], ["O", 0.2047, 0.8806, 0.3596], ["O", 0.6216, 0.8693, 0.0965], ["O", 0.8207, 0.8767, 0.7001], ["O", 0.665, 0.0578, 0.2389], ["O", 0.4649, 0.3927, 0.9338], ["Sc", 0.7058, 0.7166, 0.0844], ["Er", 0.9937, 0.3238, 0.379], ["O", 0.6404, 0.2752, 0.786], ["Er", 0.9336, 0.5146, 0.5997], ["Sc", 0.5683, 0.8911, 0.2693], ["O", 0.5963, 0.8996, 0.8022], ["O", 0.0428, 0.341, 0.6901], ["O", 0.7167, 0.9082, 0.4272], ["Er", 0.7543, 0.1027, 0.4084], ["N", 0.4449, 0.0085, 0.3402], ["O", 0.2517, 0.2464, 0.7553], ["O", 0.4229, 0.0752, 0.1018], ["O", 0.8728, 0.1496, 0.0401], ["O", 0.0758, 0.0307, 0.7513], ["O", 0.146, 0.5152, 0.8737], ["Er", 0.3742, 0.8359, 0.439], ["Sc", 0.2421, 0.7867, 0.9507], ["Er", 0.4822, 0.0916, 0.5139], ["Sc", 0.7607, 0.9638, 0.8372], ["O", 0.459, 0.9241, 0.5882], ["N", 0.8519, 0.2405, 0.5173], ["O", 0.3013, 0.4752, 0.6717], ["Sc", 0.5149, 0.3649, 0.4678], ["N", 0.1804, 0.873, 0.1057], ["N", 0.5818, 0.6904, 0.626], ["O", 0.2096, 0.1135, 0.2297], ["O", 0.4281, 0.1453, 0.8747], ["N", 0.8893, 0.9243, 0.9549], ["Er", 0.6477, 0.5601, 0.7554], ["Er", 0.5875, 0.4593, 0.0783], ["Er", 0.2476, 0.0747, 0.8317], ["Sc", 0.8172, 0.4999, 0.9473], ["N", 0.8481, 0.5309, 0.7724], ["O", 0.4073, 0.5185, 0.1557], ["O", 0.012, 0.3553, 0.0282], ["O", 0.2611, 0.3313, 0.0355], ["N", 0.8463, 0.1376, 0.7885], ["O", 0.6296, 0.6136, 0.1902], ["Er", 0.415, 0.574, 0.5504], ["Er", 0.657, 0.8765, 0.6087], ["N", 0.2877, 0.731, 0.598], ["O", 0.9408, 0.6121, 0.0115], ["Er", 0.0034, 0.8598, 0.7098], ["Sc", 0.4786, 0.6261, 0.2802], ["Sc", 0.8972, 0.615, 0.2874], ["Sc", 0.4062, 0.2409, 0.0158], ["Sc", 0.5197, 0.1427, 0.2465], ["Sc", 0.8657, 0.8446, 0.3773], ["O", 0.4102, 0.2444, 0.5808], ["O", 0.1284, 0.1507, 0.9579]]}, "structure_after_r2scan": {"lattice_angstrom": [[11.579, -0.034, -0.248], [-0.034, 11.659, 0.264], [-0.248, 0.264, 11.34]], "sites_fractional": [["O", 0.9938, 0.2058, 0.2497], ["Er", 0.7922, 0.9861, 0.1234], ["Sc", 0.2265, 0.742, 0.2146], ["Sc", 0.2285, 0.6147, 0.7234], ["Er", 0.124, 0.7404, 0.4738], ["Er", 0.3223, 0.5245, 0.9748], ["O", 0.5836, 0.2123, 0.404], ["O", 0.3429, 0.9167, 0.8636], ["O", 0.8966, 0.0027, 0.3097], ["N", 0.3482, 0.4094, 0.4185], ["O", 0.0531, 0.6545, 0.6536], ["O", 0.6729, 0.0646, 0.9629], ["Sc", 0.8796, 0.3006, 0.1293], ["Sc", 0.344, 0.3785, 0.2383], ["N", 0.6716, 0.591, 0.9478], ["Sc", 0.7383, 0.2162, 0.9194], ["Er", 0.5083, 0.9833, 0.9535], ["Sc", 0.1303, 0.2398, 0.1386], ["Er", 0.0784, 0.0463, 0.361], ["Er", 0.9966, 0.1802, 0.6449], ["O", 0.9122, 0.443, 0.2402], ["O", 0.0905, 0.4517, 0.489], ["O", 0.3209, 0.6513, 0.368], ["N", 0.8542, 0.6461, 0.451], ["N", 0.0804, 0.6453, 0.2847], ["Er", 0.9964, 0.7979, 0.0534], ["Er", 0.0743, 0.514, 0.1205], ["N", 0.0778, 0.7757, 0.8648], ["O", 0.1086, 0.1867, 0.4893], ["Sc", 0.9717, 0.0754, 0.9222], ["N", 0.5618, 0.5262, 0.4095], ["O", 0.0147, 0.884, 0.5011], ["Sc", 0.6664, 0.6513, 0.4638], ["O", 0.212, 0.6392, 0.073], ["O", 0.5415, 0.4382, 0.6388], ["Er", 0.2355, 0.3232, 0.5702], ["N", 0.8449, 0.7798, 0.1987], ["Er", 0.1163, 0.3356, 0.8649], ["Sc", 0.197, 0.5119, 0.3681], ["N", 0.3411, 0.6706, 0.8528], ["O", 0.3978, 0.817, 0.212], ["Sc", 0.3004, 0.9785, 0.1974], ["N", 0.7398, 0.3554, 0.0303], ["Sc", 0.7376, 0.2059, 0.6544], ["Er", 0.4301, 0.7985, 0.7396], ["O", 0.6619, 0.0673, 0.587], ["O", 0.4818, 0.2956, 0.1682], ["O", 0.5502, 0.7605, 0.3772], ["N", 0.1647, 0.3887, 0.2463], ["Er", 0.4539, 0.3126, 0.7559], ["Sc", 0.0063, 0.6223, 0.8397], ["O", 0.2073, 0.8809, 0.358], ["O", 0.6182, 0.8706, 0.0911], ["O", 0.822, 0.8786, 0.703], ["O", 0.6638, 0.0556, 0.2384], ["O", 0.4615, 0.3953, 0.9318], ["Sc", 0.7037, 0.7199, 0.0769], ["Er", 0.9915, 0.3228, 0.3851], ["O", 0.6383, 0.2678, 0.7754], ["Er", 0.9404, 0.5168, 0.6002], ["Sc", 0.5594, 0.8923, 0.2591], ["O", 0.5944, 0.8962, 0.8057], ["O", 0.0269, 0.3492, 0.6955], ["O", 0.7246, 0.8988, 0.4368], ["Er", 0.7539, 0.0894, 0.4107], ["N", 0.4447, 0.0073, 0.3438], ["O", 0.2379, 0.245, 0.754], ["O", 0.4209, 0.0743, 0.1006], ["O", 0.8757, 0.149, 0.0452], ["O", 0.0736, 0.0317, 0.755], ["O", 0.1453, 0.5159, 0.8739], ["Er", 0.3809, 0.8328, 0.4361], ["Sc", 0.2381, 0.7882, 0.9457], ["Er", 0.4822, 0.0891, 0.5186], ["Sc", 0.7587, 0.9663, 0.8358], ["O", 0.4604, 0.9187, 0.5875], ["N", 0.8547, 0.2291, 0.511], ["O", 0.3063, 0.4692, 0.6719], ["Sc", 0.5194, 0.3647, 0.4709], ["N", 0.1766, 0.8762, 0.0963], ["N", 0.581, 0.688, 0.6253], ["O", 0.2052, 0.1138, 0.2371], ["O", 0.4251, 0.1499, 0.8749], ["N", 0.8845, 0.9266, 0.9629], ["Er", 0.6509, 0.5547, 0.7523], ["Er", 0.589, 0.4611, 0.0743], ["Er", 0.242, 0.0781, 0.8404], ["Sc", 0.8199, 0.5005, 0.9492], ["N", 0.848, 0.5346, 0.7687], ["O", 0.4119, 0.5177, 0.1518], ["O", 0.0067, 0.3606, 0.0268], ["O", 0.2597, 0.3349, 0.0386], ["N", 0.8484, 0.1385, 0.789], ["O", 0.6317, 0.6124, 0.1852], ["Er", 0.419, 0.5719, 0.5488], ["Er", 0.6539, 0.8712, 0.6129], ["N", 0.292, 0.7262, 0.592], ["O", 0.9406, 0.6157, 0.0114], ["Er", 0.0026, 0.8672, 0.7028], ["Sc", 0.4826, 0.625, 0.2751], ["Sc", 0.898, 0.6143, 0.2846], ["Sc", 0.403, 0.2442, 0.0171], ["Sc", 0.5204, 0.1418, 0.2496], ["Sc", 0.8688, 0.8394, 0.3803], ["O", 0.411, 0.2382, 0.5856], ["O", 0.1284, 0.1569, 0.9629]]}, "run_times": ["r²SCAN and HSE06 on the channel's crystal in our DFT code (8 atoms): 46 s on 16 vCPUs (Intel Xeon).", "melt, quench and vibrations of the glass with PET-MAD, 6 runs (106 atoms): 970 to 2,035 s each on 4 vCPUs (Intel Xeon).", "r²SCAN relaxation of the glass in our DFT code, 6 runs (106 atoms): 357 to 1,225 s each on 16 vCPUs (AMD EPYC, Intel Xeon).", "levels of the glass in our DFT code, once with HSE06 and twice with dielectric-dependent PBE0, 6 runs (106 atoms): 338 to 876 s each on 16 vCPUs (AMD EPYC, Intel Xeon).", "melt and quench of the insulator on the channel with PET-MAD, 10 runs (232 atoms): 722 to 2,014 s each on 16 vCPUs (AMD EPYC, Intel Xeon).", "r²SCAN relaxation of the stack in our DFT code, 10 runs (232 atoms): 380 to 943 s each on 16 vCPUs (AMD EPYC, Intel Xeon)."]}